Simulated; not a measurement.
{"formula": "WMo6Cr", "space_group": "P4/mmm", "property": "magnetocrystalline anisotropy and orbital moments", "method": {"name": "r²SCAN with spin–orbit coupling, in the projected form, by second variation, summed by tetrahedra", "program": "dft", "known_error": "On 20 ferromagnetic metals in our tests, given their measured structures and orders, it had the measured easy direction for 16 and the anisotropy constant within a factor of two for 10, but another order can reverse its sign. r²SCAN has no unique form for spins that can tilt. On 60 random magnets with small cells, in the DFT code but with smearing, older PAW data and coarser k-meshes, the spin–orbit part in its multicollinear form, which we trust less, differed from the projected form's by a median of 21%, and had the other sign for 6. In the projected form, second variation came within 10% of self-consistent runs for 56 of the 58 of those that had both."}, "notes": ["With so heavy an element, second variation can be a third off a self-consistent result.", "The anisotropy is for 0 K, and includes the dipolar energy. We haven't tested the orbital moments against measurements.", "An element's sites are numbered as they come in the structure.", "The remaining notes are on the crystal's structure and ground state.", "r²SCAN puts the magnetic metals Cr, Fe and Co too low in energy beside many of their compounds, so one that has been made can seem unstable, most of all where that element is among its competing phases.", "r²SCAN can give a metal moments that are too large, or that the real one lacks, and can choose the wrong order."], "values": {"anisotropy_constant_MJ_per_m3": -0.32, "anisotropy_energy_meV_per_magnetic_atom": -0.24, "easy_plane_at_right_angles_to": "c", "direction_is_clear_of_the_k_point_error": true, "orbital_moments_μB": {"spins along c": {"W": -0.003, "Mo1": 0.002, "Mo2": -0.002, "Mo3": -0.003}, "spins along a": {"W": -0.008, "Mo1": -0.002, "Mo2": 0.002, "Mo3": -0.003}}}, "structure": {"cell": {"a": 4.421, "c": 6.245}, "sites": [["W", "1a", 0, 0, 0], ["Mo", "1b", 0, 0, 0.5], ["Mo", "1c", 0.5, 0.5, 0], ["Mo", "4i", 0, 0.5, 0.2528], ["Cr", "1d", 0.5, 0.5, 0.5]], "relaxed_in": "r²SCAN", "starting_structure": "a calculated one from the Open Quantum Materials Database"}, "ground_state": {"method": "r²SCAN", "program": "dft", "energy_above_hull_meV_per_atom": 70, "magnetic_order": "ferromagnetic"}, "notes_on_the_results": {"notes": ["Spin–orbit coupling is added to the collinear state by second variation. In r²SCAN the spin moments within atomic spheres are W 0.13, Mo1 0.16, Mo2 0.22, Mo3 −0.30, Cr 1.28 μB.", "The spins lie in the plane at right angles to c. Along c they cost 0.243 meV per magnetic atom more, so K = −0.319 MJ/m³, to within about 0.057 from the k-points and how they are summed.", "In meV per magnetic atom, the energy along a less that along c is made of −0.234 from spin–orbit coupling in second variation with smearing, −0.008 from removing the smearing and +0.000 from the dipolar fields between the atoms (without a sample's shape). Half the change in each element's spin–orbit energy is W −0.181, Mo −0.034, Cr −0.003. That splits what two elements cause together equally between them, and would add up to the first part if second order were exact.", "Orbital moments are means over a site's atoms, projected on orthogonalised (Löwdin) atomic orbitals, in second variation, and positive where parallel to the atom's spin.", "The dipolar part is summed over the spin density of the run without spin–orbit coupling. It leaves out each atom's field on itself, taking an atom to be all the points that lie nearest to it.", "In its projected form, r²SCAN sees the spin density only along the direction that is being tested, so a tilt of the spins away from that direction has no exchange field.", "The finest k-mesh has 11,664 points. The directions' energies are summed on it by tetrahedra, which have no smearing but converge more slowly with the k-mesh. The density, the spin and orbital moments and the elements' shares have a Gaussian smearing of 0.1 eV. The PAW data and the cutoff, of 528 eV, are the defaults of the DFT code."]}, "run_times": {"this_property": ["r²SCAN single point (8 atoms, 432 k-points, spin-polarised): 31 s on 4 vCPUs (Intel Xeon).", "NumPy and SciPy, dipolar sum over the spin density: 5 s on 4 vCPUs (Intel Xeon).", "r²SCAN single point with force-theorem magnetic anisotropy, continued from the converged state, 2 runs (8 atoms, 432 k-points, spin-polarised): 6.4 min (3,456-point k-mesh for the non-self-consistent bands) and 14 min (11,664-point k-mesh for the non-self-consistent bands) on 4 vCPUs (Intel Xeon).", "Together these used 85 vCPU-minutes."]}}